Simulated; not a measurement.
{"material": "amorphous Nb₀.₈Pr₀.₂O₂.₃ on GaN", "family": "amorphous insulators on GaN and silicon carbide", "design": {"channel": "GaN", "host": "Nb", "guest": "Pr", "share": 0.2, "nitrogen": 0}, "what": "one periodic stack of amorphous Nb₀.₈Pr₀.₂O₂.₃ and GaN(0001), with two interfaces", "formula": "Ga120Nb24Pr6H18N120O78", "method": "Quenched from the melt with the learned potential PET-MAD, and partly relaxed in r²SCAN (our DFT code) with the channel's inner planes held. The barriers use this stack's line-up, HSE06 edges for the channel, and dielectric-dependent PBE0 edges for the vibrating glass. The channel is two mirrored halves, whose backs are capped with hydrogen and face each other across a gap.", "check_against_measurements": {"summary": "Barriers for holes were compared with 18 photoemission values from three groups, mostly of simple oxides on GaN. A change of insulator within one group's values was 0.63 eV off, against 1.03 eV for predicting no change, but among the metal oxides alone it was hardly better than predicting no change. Barriers for electrons failed the same check (1.6 eV off, no better than no change), and oxynitrides, the interface's own dipole and the other properties are unchecked.", "properties": {"barrier for holes": {"bar": "missed, with an error in a change of 0.63 eV, where 0.5 was allowed and predicting no change gives 1.03", "least_change_taken_as_resolved": "0.65 eV"}}, "failed": {"barrier for electrons": "an error in a change of 1.63 eV, against a bar of 0.50 and 1.60 for predicting no change"}}, "known_limit": "Against 12 measured cases on GaN and SiC, ten of this method's conduction edges were within about 0.8 eV, as often high as low. MgO's was about 3 eV too low, and that of an oxide of Al and Ti 1.5 eV too high. So a change in the barrier for electrons between insulators was no better than predicting none. Where our DFT code holds a lanthanide's 4f shell in the core, it uses pslibrary's PAW files with an added f projector. That projector was set by agreement with VASP, so a repeat in VASP isn't wholly independent.", "caveats": ["The learned potential treated Pr as La. DFT has Pr with its 4f shell in the core, so the edges leave out any 4f levels.", "By our own rule, a cell is partly crystallised if its cations' strongest Bragg peak is over half a perfect crystal's. Glassy ones have 0.15 to 0.4 of it, and some lie between.", "The hybrid's gaps of these glasses can miss those of real films by about 2 eV either way. Silica's is 9.9 eV against a measured 8.9 (Afanas'ev and Stesmans, 2000), and MgO's barriers on GaN are 2.3 eV for holes and 0.1 for electrons, against a measured 1.2 and 2.8 (Supardan and colleagues, 2019)."], "quench_ps": 13.8, "partly_crystallised": false, "strongest_bragg_peak_of_the_cations": 0.211, "barriers_ev": {"electrons": 1.054, "holes": 1.152}, "r2scan_gap_at_one_k_point_ev": 2.321, "largest_force_left_ev_angstrom": 0.155, "structure_from_learned_potential": {"lattice_angstrom": [[9.567, 5.524, 0.0], [-9.567, 5.524, 0.0], [0.0, 0.0, 48.098]], "sites_fractional": [["Ga", 0.999, 0.503, 0.5807], ["Ga", 0.1638, 0.8354, 0.5825], ["Ga", 0.002, 0.0003, 0.5828], ["Ga", 0.1677, 0.3352, 0.5847], ["Ga", 0.3353, 0.6708, 0.5829], ["Ga", 0.3337, 0.1651, 0.5821], ["Ga", 0.4988, 0.4998, 0.5821], ["Ga", 0.6685, 0.836, 0.5844], ["Ga", 0.5, 0.0002, 0.5841], ["Ga", 0.6685, 0.3377, 0.5832], ["Ga", 0.8316, 0.666, 0.5851], ["Ga", 0.8347, 0.1715, 0.5809], ["N", 0.1681, 0.6709, 0.5697], ["N", 0.3341, 0.999, 0.5698], ["N", 0.1673, 0.1689, 0.5708], ["N", 0.3319, 0.5015, 0.5701], ["N", 0.5029, 0.8352, 0.5707], ["N", 0.5002, 0.3324, 0.5691], ["N", 0.666, 0.6692, 0.571], ["N", 0.8352, 0.0019, 0.5701], ["N", 0.6655, 0.1684, 0.5705], ["N", 0.8325, 0.5011, 0.5693], ["N", 0.9957, 0.8331, 0.5696], ["N", 0.0028, 0.3364, 0.5695], ["Ga", 0.1673, 0.6677, 0.5291], ["Ga", 0.3336, 0.9997, 0.5293], ["Ga", 0.1667, 0.1673, 0.5295], ["Ga", 0.3329, 0.5, 0.5295], ["Ga", 0.5008, 0.8336, 0.5297], ["Ga", 0.5003, 0.3331, 0.529], ["Ga", 0.6672, 0.6673, 0.5299], ["Ga", 0.8334, 0.9995, 0.5293], ["Ga", 0.6659, 0.167, 0.5294], ["Ga", 0.8327, 0.5003, 0.5291], ["Ga", 0.9989, 0.8328, 0.5293], ["Ga", 0.0011, 0.3338, 0.529], ["N", 0.0, 0.5, 0.516], ["N", 0.1667, 0.8333, 0.516], ["N", 0.0, 0.0, 0.516], ["N", 0.1667, 0.3333, 0.516], ["N", 0.3333, 0.6667, 0.516], ["N", 0.3333, 0.1667, 0.516], ["N", 0.5, 0.5, 0.516], ["N", 0.6667, 0.8333, 0.516], ["N", 0.5, 0.0, 0.516], ["N", 0.6667, 0.3333, 0.516], ["N", 0.8333, 0.6667, 0.516], ["N", 0.8333, 0.1667, 0.516], ["Ga", 0.0, 0.5, 0.4753], ["Ga", 0.1667, 0.8333, 0.4753], ["Ga", 0.0, 0.0, 0.4753], ["Ga", 0.1667, 0.3333, 0.4753], ["Ga", 0.3333, 0.6667, 0.4753], ["Ga", 0.3333, 0.1667, 0.4753], ["Ga", 0.5, 0.5, 0.4753], ["Ga", 0.6667, 0.8333, 0.4753], ["Ga", 0.5, 0.0, 0.4753], ["Ga", 0.6667, 0.3333, 0.4753], ["Ga", 0.8333, 0.6667, 0.4753], ["Ga", 0.8333, 0.1667, 0.4753], ["N", 0.1667, 0.6667, 0.462], ["N", 0.3333, 1.0, 0.462], ["N", 0.1667, 0.1667, 0.462], ["N", 0.3333, 0.5, 0.462], ["N", 0.5, 0.8333, 0.462], ["N", 0.5, 0.3333, 0.462], ["N", 0.6667, 0.6667, 0.462], ["N", 0.8333, 1.0, 0.462], ["N", 0.6667, 0.1667, 0.462], ["N", 0.8333, 0.5, 0.462], ["N", 0.0, 0.8333, 0.462], ["N", 1.0, 0.3333, 0.462], ["Ga", 0.1667, 0.6667, 0.4214], ["Ga", 0.3333, 1.0, 0.4214], ["Ga", 0.1667, 0.1667, 0.4214], ["Ga", 0.3333, 0.5, 0.4214], ["Ga", 0.5, 0.8333, 0.4214], ["Ga", 0.5, 0.3333, 0.4214], ["Ga", 0.6667, 0.6667, 0.4214], ["Ga", 0.8333, 1.0, 0.4214], ["Ga", 0.6667, 0.1667, 0.4214], ["Ga", 0.8333, 0.5, 0.4214], ["Ga", 0.0, 0.8333, 0.4214], ["Ga", 1.0, 0.3333, 0.4214], ["N", 0.0, 0.5, 0.408], ["N", 0.1667, 0.8333, 0.408], ["N", 0.0, 0.0, 0.408], ["N", 0.1667, 0.3333, 0.408], ["N", 0.3333, 0.6667, 0.408], ["N", 0.3333, 0.1667, 0.408], ["N", 0.5, 0.5, 0.408], ["N", 0.6667, 0.8333, 0.408], ["N", 0.5, 0.0, 0.408], ["N", 0.6667, 0.3333, 0.408], ["N", 0.8333, 0.6667, 0.408], ["N", 0.8333, 0.1667, 0.408], ["Ga", 0.0, 0.5, 0.3674], ["Ga", 0.1667, 0.8333, 0.3674], ["Ga", 0.0, 0.0, 0.3674], ["Ga", 0.1667, 0.3333, 0.3674], ["Ga", 0.3333, 0.6667, 0.3674], ["Ga", 0.3333, 0.1667, 0.3674], ["Ga", 0.5, 0.5, 0.3674], ["Ga", 0.6667, 0.8333, 0.3674], ["Ga", 0.5, 0.0, 0.3674], ["Ga", 0.6667, 0.3333, 0.3674], ["Ga", 0.8333, 0.6667, 0.3674], ["Ga", 0.8333, 0.1667, 0.3674], ["N", 0.1667, 0.6667, 0.354], ["N", 0.3333, 1.0, 0.354], ["N", 0.1667, 0.1667, 0.354], ["N", 0.3333, 0.5, 0.354], ["N", 0.5, 0.8333, 0.354], ["N", 0.5, 0.3333, 0.354], ["N", 0.6667, 0.6667, 0.354], ["N", 0.8333, 1.0, 0.354], ["N", 0.6667, 0.1667, 0.354], ["N", 0.8333, 0.5, 0.354], ["N", 0.0, 0.8333, 0.354], ["N", 1.0, 0.3333, 0.354], ["H", 0.3333, 1.0, 0.3328], ["H", 0.1667, 0.1667, 0.3328], ["H", 0.3333, 0.5, 0.3328], ["H", 0.5, 0.8333, 0.3328], ["H", 0.6667, 0.6667, 0.3328], ["H", 0.6667, 0.1667, 0.3328], ["H", 0.8333, 0.5, 0.3328], ["H", 0.0, 0.8333, 0.3328], ["H", 1.0, 0.3333, 0.3328], ["Ga", 0.999, 0.4978, 0.9996], ["Ga", 0.1667, 0.8345, 0.999], ["Ga", 0.0024, 0.0002, 0.0003], ["Ga", 0.1681, 0.3334, 0.0007], ["Ga", 0.3339, 0.6676, 0.0014], ["Ga", 0.3354, 0.1652, 0.9996], ["Ga", 0.5005, 0.4997, 0.0001], ["Ga", 0.6696, 0.8345, 0.0], ["Ga", 0.5051, 0.9994, 0.9999], ["Ga", 0.6669, 0.3336, 0.0012], ["Ga", 0.8335, 0.6674, 0.9994], ["Ga", 0.8355, 0.1689, 0.0028], ["N", 0.1648, 0.6664, 0.0123], ["N", 0.3368, 0.9984, 0.0129], ["N", 0.1699, 0.1679, 0.0131], ["N", 0.3335, 0.4999, 0.0137], ["N", 0.502, 0.833, 0.0134], ["N", 0.4987, 0.3336, 0.0135], ["N", 0.6651, 0.6667, 0.0134], ["N", 0.8365, 0.0006, 0.0137], ["N", 0.6679, 0.1671, 0.0144], ["N", 0.8348, 0.5002, 0.0129], ["N", 0.0007, 0.8333, 0.0135], ["N", 0.0032, 0.3353, 0.0142], ["Ga", 0.1661, 0.6669, 0.0536], ["Ga", 0.3338, 0.9996, 0.0536], ["Ga", 0.1674, 0.1669, 0.0538], ["Ga", 0.3337, 0.4998, 0.0541], ["Ga", 0.5008, 0.8337, 0.054], ["Ga", 0.4994, 0.3333, 0.054], ["Ga", 0.6664, 0.6666, 0.0538], ["Ga", 0.834, 0.9996, 0.0542], ["Ga", 0.6663, 0.1665, 0.0545], ["Ga", 0.8337, 0.5003, 0.0537], ["Ga", 0.0001, 0.8331, 0.0538], ["Ga", 0.001, 0.3342, 0.0544], ["N", 0.0, 0.5, 0.0673], ["N", 0.1667, 0.8333, 0.0673], ["N", 0.0, 0.0, 0.0673], ["N", 0.1667, 0.3333, 0.0673], ["N", 0.3333, 0.6667, 0.0673], ["N", 0.3333, 0.1667, 0.0673], ["N", 0.5, 0.5, 0.0673], ["N", 0.6667, 0.8333, 0.0673], ["N", 0.5, 0.0, 0.0673], ["N", 0.6667, 0.3333, 0.0673], ["N", 0.8333, 0.6667, 0.0673], ["N", 0.8333, 0.1667, 0.0673], ["Ga", 0.0, 0.5, 0.108], ["Ga", 0.1667, 0.8333, 0.108], ["Ga", 0.0, 0.0, 0.108], ["Ga", 0.1667, 0.3333, 0.108], ["Ga", 0.3333, 0.6667, 0.108], ["Ga", 0.3333, 0.1667, 0.108], ["Ga", 0.5, 0.5, 0.108], ["Ga", 0.6667, 0.8333, 0.108], ["Ga", 0.5, 0.0, 0.108], ["Ga", 0.6667, 0.3333, 0.108], ["Ga", 0.8333, 0.6667, 0.108], ["Ga", 0.8333, 0.1667, 0.108], ["N", 0.1667, 0.6667, 0.1213], ["N", 0.3333, 1.0, 0.1213], ["N", 0.1667, 0.1667, 0.1213], ["N", 0.3333, 0.5, 0.1213], ["N", 0.5, 0.8333, 0.1213], ["N", 0.5, 0.3333, 0.1213], ["N", 0.6667, 0.6667, 0.1213], ["N", 0.8333, 1.0, 0.1213], ["N", 0.6667, 0.1667, 0.1213], ["N", 0.8333, 0.5, 0.1213], ["N", 0.0, 0.8333, 0.1213], ["N", 1.0, 0.3333, 0.1213], ["Ga", 0.1667, 0.6667, 0.162], ["Ga", 0.3333, 1.0, 0.162], ["Ga", 0.1667, 0.1667, 0.162], ["Ga", 0.3333, 0.5, 0.162], ["Ga", 0.5, 0.8333, 0.162], ["Ga", 0.5, 0.3333, 0.162], ["Ga", 0.6667, 0.6667, 0.162], ["Ga", 0.8333, 1.0, 0.162], ["Ga", 0.6667, 0.1667, 0.162], ["Ga", 0.8333, 0.5, 0.162], ["Ga", 0.0, 0.8333, 0.162], ["Ga", 1.0, 0.3333, 0.162], ["N", 0.0, 0.5, 0.1753], ["N", 0.1667, 0.8333, 0.1753], ["N", 0.0, 0.0, 0.1753], ["N", 0.1667, 0.3333, 0.1753], ["N", 0.3333, 0.6667, 0.1753], ["N", 0.3333, 0.1667, 0.1753], ["N", 0.5, 0.5, 0.1753], ["N", 0.6667, 0.8333, 0.1753], ["N", 0.5, 0.0, 0.1753], ["N", 0.6667, 0.3333, 0.1753], ["N", 0.8333, 0.6667, 0.1753], ["N", 0.8333, 0.1667, 0.1753], ["Ga", 0.0, 0.5, 0.216], ["Ga", 0.1667, 0.8333, 0.216], ["Ga", 0.0, 0.0, 0.216], ["Ga", 0.1667, 0.3333, 0.216], ["Ga", 0.3333, 0.6667, 0.216], ["Ga", 0.3333, 0.1667, 0.216], ["Ga", 0.5, 0.5, 0.216], ["Ga", 0.6667, 0.8333, 0.216], ["Ga", 0.5, 0.0, 0.216], ["Ga", 0.6667, 0.3333, 0.216], ["Ga", 0.8333, 0.6667, 0.216], ["Ga", 0.8333, 0.1667, 0.216], ["N", 0.1667, 0.6667, 0.2293], ["N", 0.3333, 1.0, 0.2293], ["N", 0.1667, 0.1667, 0.2293], ["N", 0.3333, 0.5, 0.2293], ["N", 0.5, 0.8333, 0.2293], ["N", 0.5, 0.3333, 0.2293], ["N", 0.6667, 0.6667, 0.2293], ["N", 0.8333, 1.0, 0.2293], ["N", 0.6667, 0.1667, 0.2293], ["N", 0.8333, 0.5, 0.2293], ["N", 0.0, 0.8333, 0.2293], ["N", 1.0, 0.3333, 0.2293], ["H", 0.3333, 1.0, 0.2505], ["H", 0.1667, 0.1667, 0.2505], ["H", 0.3333, 0.5, 0.2505], ["H", 0.5, 0.8333, 0.2505], ["H", 0.6667, 0.6667, 0.2505], ["H", 0.6667, 0.1667, 0.2505], ["H", 0.8333, 0.5, 0.2505], ["H", 0.0, 0.8333, 0.2505], ["H", 1.0, 0.3333, 0.2505], ["O", 0.5126, 0.279, 0.9103], ["O", 0.1675, 0.35, 0.9614], ["Nb", 0.3084, 0.2773, 0.6962], ["O", 0.7751, 0.1515, 0.8654], ["Pr", 0.5406, 0.2489, 0.8197], ["O", 0.3669, 0.9995, 0.7343], ["O", 0.5437, 0.0132, 0.9616], ["O", 0.8057, 0.7665, 0.8075], ["O", 0.9851, 0.3171, 0.7233], ["O", 0.1875, 0.4535, 0.9157], ["O", 0.6756, 0.4523, 0.8478], ["Nb", 0.3245, 0.0738, 0.8833], ["O", 0.9642, 0.0327, 0.8593], ["O", 0.4768, 0.6391, 0.9135], ["Pr", 0.7217, 0.3351, 0.8851], ["O", 0.3186, 0.6675, 0.6217], ["O", 0.1406, 0.8567, 0.6195], ["O", 0.2096, 0.1184, 0.9078], ["O", 0.4619, 0.2945, 0.7233], ["Nb", 0.3484, 0.154, 0.7469], ["O", 0.498, 0.1378, 0.8636], ["O", 0.5211, 0.9331, 0.6872], ["Nb", 0.9456, 0.3458, 0.8096], ["O", 0.3361, 0.4054, 0.7626], ["O", 0.8351, 0.5819, 0.9001], ["O", 0.0041, 0.015, 0.6236], ["Nb", 0.8497, 0.0304, 0.6385], ["O", 0.3805, 0.1776, 0.7843], ["O", 0.0924, 0.29, 0.8677], ["Nb", 0.7059, 0.0222, 0.9391], ["O", 0.3056, 0.5854, 0.8649], ["Nb", 0.4881, 0.9282, 0.7294], ["Pr", 0.2066, 0.5022, 0.7401], ["Nb", 0.4531, 0.9969, 0.659], ["O", 0.0082, 0.4508, 0.8437], ["O", 0.8124, 0.6693, 0.9628], ["Nb", 0.701, 0.6288, 0.8357], ["O", 0.081, 0.0421, 0.8094], ["Pr", 0.5231, 0.7875, 0.8695], ["O", 0.3765, 0.6407, 0.7829], ["Nb", 0.5135, 0.82, 0.8015], ["O", 0.9901, 0.4609, 0.9609], ["Nb", 0.9155, 0.1427, 0.8813], ["O", 0.85, 0.1806, 0.9642], ["O", 0.6986, 0.938, 0.8153], ["Nb", 0.1662, 0.5138, 0.6378], ["O", 0.2455, 0.3613, 0.819], ["O", 0.4695, 0.3874, 0.6725], ["O", 0.8528, 0.0829, 0.6756], ["O", 0.8471, 0.1708, 0.6197], ["Nb", 0.8338, 0.213, 0.7024], ["Nb", 0.3958, 0.4853, 0.7966], ["O", 0.3401, 0.1597, 0.621], ["O", 0.6763, 0.701, 0.8685], ["Nb", 0.1344, 0.177, 0.8366], ["O", 0.9448, 0.3551, 0.9026], ["O", 0.291, 0.1849, 0.8514], ["O", 0.4982, 0.9855, 0.6222], ["O", 0.8079, 0.3373, 0.6827], ["O", 0.5565, 0.4724, 0.805], ["O", 0.105, 0.6415, 0.8875], ["Nb", 0.126, 0.9521, 0.6502], ["O", 0.3381, 0.6626, 0.9627], ["O", 0.4798, 0.4603, 0.6193], ["O", 0.685, 0.9198, 0.9067], ["O", 0.2571, 0.4043, 0.7007], ["O", 0.5145, 0.1787, 0.6652], ["Nb", 0.1295, 0.492, 0.8764], ["O", 0.9817, 0.82, 0.6686], ["O", 0.3514, 0.0001, 0.918], ["O", 0.265, 0.921, 0.6682], ["O", 0.9941, 0.8505, 0.9129], ["Nb", 0.5065, 0.1694, 0.9397], ["O", 0.4274, 0.8567, 0.8284], ["O", 0.3346, 0.1386, 0.9612], ["O", 0.0357, 0.0185, 0.9621], ["Nb", 0.8756, 0.9638, 0.8006], ["O", 0.4768, 0.4979, 0.9614], ["Nb", 0.9951, 0.7297, 0.883], ["O", 0.5312, 0.6679, 0.824], ["O", 0.6616, 0.3503, 0.6223], ["O", 0.6887, 0.8698, 0.9617], ["O", 0.8309, 0.6452, 0.6219], ["O", 0.6818, 0.0991, 0.7255], ["Pr", 0.8879, 0.5606, 0.6554], ["O", 0.1586, 0.3506, 0.6235], ["O", 0.6288, 0.3061, 0.9641], ["O", 0.5313, 0.9233, 0.7681], ["Nb", 0.4908, 0.319, 0.6381], ["O", 0.0531, 0.4451, 0.7805], ["O", 0.3735, 0.7411, 0.727], ["Pr", 0.7297, 0.7009, 0.9262], ["O", 0.1178, 0.5412, 0.6717], ["O", 0.6608, 0.153, 0.9202], ["Nb", 0.3543, 0.5368, 0.9409], ["O", 0.7637, 0.2983, 0.805], ["O", 0.1625, 0.8527, 0.9611], ["Nb", 0.1464, 0.984, 0.9387], ["O", 0.9567, 0.1815, 0.8137], ["O", 0.0111, 0.5095, 0.6197], ["O", 0.8626, 0.9756, 0.7654], ["O", 0.1869, 0.9047, 0.8707], ["O", 0.915, 0.1274, 0.9214], ["O", 0.1973, 0.1367, 0.6703], ["Nb", 0.0067, 0.3327, 0.9396], ["O", 0.7004, 0.874, 0.6234], ["O", 0.1975, 0.1431, 0.7286], ["O", 0.9068, 0.7045, 0.8497]]}, "structure_after_r2scan": {"lattice_angstrom": [[9.567, 5.524, 0.0], [-9.567, 5.524, 0.0], [0.0, 0.0, 48.098]], "sites_fractional": [["Ga", 0.9988, 0.5015, 0.5805], ["Ga", 0.1637, 0.8343, 0.5825], ["Ga", 0.0006, 0.9976, 0.5834], ["Ga", 0.1671, 0.334, 0.5845], ["Ga", 0.3343, 0.6693, 0.5831], ["Ga", 0.3331, 0.1644, 0.5819], ["Ga", 0.4994, 0.4995, 0.5827], ["Ga", 0.6672, 0.8341, 0.5844], ["Ga", 0.4992, 0.9993, 0.5841], ["Ga", 0.6683, 0.3374, 0.5843], ["Ga", 0.8318, 0.6644, 0.5856], ["Ga", 0.8345, 0.1699, 0.5813], ["N", 0.1677, 0.6697, 0.5696], ["N", 0.3337, 0.9985, 0.5697], ["N", 0.1656, 0.1669, 0.5709], ["N", 0.3322, 0.5006, 0.5702], ["N", 0.5019, 0.8341, 0.5706], ["N", 0.5004, 0.3321, 0.5694], ["N", 0.6662, 0.6682, 0.571], ["N", 0.8346, 0.0005, 0.5702], ["N", 0.6656, 0.1681, 0.5708], ["N", 0.832, 0.4992, 0.5694], ["N", 0.9959, 0.8321, 0.5697], ["N", 0.0023, 0.3347, 0.5694], ["Ga", 0.1673, 0.6677, 0.5291], ["Ga", 0.3336, 0.9996, 0.5293], ["Ga", 0.1662, 0.1669, 0.5297], ["Ga", 0.3331, 0.4999, 0.5296], ["Ga", 0.5006, 0.8335, 0.5297], ["Ga", 0.5006, 0.3333, 0.5292], ["Ga", 0.6672, 0.6672, 0.5301], ["Ga", 0.8335, 0.9994, 0.5295], ["Ga", 0.6659, 0.1673, 0.5298], ["Ga", 0.8324, 0.5, 0.5293], ["Ga", 0.9987, 0.8327, 0.5295], ["Ga", 0.0009, 0.3335, 0.529], ["N", 0.0, 0.5, 0.516], ["N", 0.1667, 0.8333, 0.516], ["N", 0.0, 0.0, 0.516], ["N", 0.1667, 0.3333, 0.516], ["N", 0.3333, 0.6667, 0.516], ["N", 0.3333, 0.1667, 0.516], ["N", 0.5, 0.5, 0.516], ["N", 0.6667, 0.8333, 0.516], ["N", 0.5, 0.0, 0.516], ["N", 0.6667, 0.3333, 0.516], ["N", 0.8333, 0.6667, 0.516], ["N", 0.8333, 0.1667, 0.516], ["Ga", 0.0, 0.5, 0.4753], ["Ga", 0.1667, 0.8333, 0.4753], ["Ga", 0.0, 0.0, 0.4753], ["Ga", 0.1667, 0.3333, 0.4753], ["Ga", 0.3333, 0.6667, 0.4753], ["Ga", 0.3333, 0.1667, 0.4753], ["Ga", 0.5, 0.5, 0.4753], ["Ga", 0.6667, 0.8333, 0.4753], ["Ga", 0.5, 0.0, 0.4753], ["Ga", 0.6667, 0.3333, 0.4753], ["Ga", 0.8333, 0.6667, 0.4753], ["Ga", 0.8333, 0.1667, 0.4753], ["N", 0.1667, 0.6667, 0.462], ["N", 0.3333, 1.0, 0.462], ["N", 0.1667, 0.1667, 0.462], ["N", 0.3333, 0.5, 0.462], ["N", 0.5, 0.8333, 0.462], ["N", 0.5, 0.3333, 0.462], ["N", 0.6667, 0.6667, 0.462], ["N", 0.8333, 1.0, 0.462], ["N", 0.6667, 0.1667, 0.462], ["N", 0.8333, 0.5, 0.462], ["N", 0.0, 0.8333, 0.462], ["N", 1.0, 0.3333, 0.462], ["Ga", 0.1667, 0.6667, 0.4214], ["Ga", 0.3333, 1.0, 0.4214], ["Ga", 0.1667, 0.1667, 0.4214], ["Ga", 0.3333, 0.5, 0.4214], ["Ga", 0.5, 0.8333, 0.4214], ["Ga", 0.5, 0.3333, 0.4214], ["Ga", 0.6667, 0.6667, 0.4214], ["Ga", 0.8333, 1.0, 0.4214], ["Ga", 0.6667, 0.1667, 0.4214], ["Ga", 0.8333, 0.5, 0.4214], ["Ga", 0.0, 0.8333, 0.4214], ["Ga", 1.0, 0.3333, 0.4214], ["N", 0.0, 0.5, 0.408], ["N", 0.1667, 0.8333, 0.408], ["N", 0.0, 0.0, 0.408], ["N", 0.1667, 0.3333, 0.408], ["N", 0.3333, 0.6667, 0.408], ["N", 0.3333, 0.1667, 0.408], ["N", 0.5, 0.5, 0.408], ["N", 0.6667, 0.8333, 0.408], ["N", 0.5, 0.0, 0.408], ["N", 0.6667, 0.3333, 0.408], ["N", 0.8333, 0.6667, 0.408], ["N", 0.8333, 0.1667, 0.408], ["Ga", 0.0, 0.5, 0.3674], ["Ga", 0.1667, 0.8333, 0.3674], ["Ga", 0.0, 0.0, 0.3674], ["Ga", 0.1667, 0.3333, 0.3674], ["Ga", 0.3333, 0.6667, 0.3674], ["Ga", 0.3333, 0.1667, 0.3674], ["Ga", 0.5, 0.5, 0.3674], ["Ga", 0.6667, 0.8333, 0.3674], ["Ga", 0.5, 0.0, 0.3674], ["Ga", 0.6667, 0.3333, 0.3674], ["Ga", 0.8333, 0.6667, 0.3674], ["Ga", 0.8333, 0.1667, 0.3674], ["N", 0.1667, 0.6667, 0.354], ["N", 0.3333, 1.0, 0.354], ["N", 0.1667, 0.1667, 0.354], ["N", 0.3333, 0.5, 0.354], ["N", 0.5, 0.8333, 0.354], ["N", 0.5, 0.3333, 0.354], ["N", 0.6667, 0.6667, 0.354], ["N", 0.8333, 1.0, 0.354], ["N", 0.6667, 0.1667, 0.354], ["N", 0.8333, 0.5, 0.354], ["N", 0.0, 0.8333, 0.354], ["N", 1.0, 0.3333, 0.354], ["H", 0.3333, 1.0, 0.3328], ["H", 0.1667, 0.1667, 0.3328], ["H", 0.3333, 0.5, 0.3328], ["H", 0.5, 0.8333, 0.3328], ["H", 0.6667, 0.6667, 0.3328], ["H", 0.6667, 0.1667, 0.3328], ["H", 0.8333, 0.5, 0.3328], ["H", 0.0, 0.8333, 0.3328], ["H", 1.0, 0.3333, 0.3328], ["Ga", 0.9976, 0.4973, 0.9998], ["Ga", 0.1657, 0.8338, 0.9988], ["Ga", 0.0021, 0.9997, 0.0002], ["Ga", 0.1672, 0.3336, 0.0004], ["Ga", 0.3328, 0.667, 0.0012], ["Ga", 0.3346, 0.1645, 0.9996], ["Ga", 0.4992, 0.4992, 0.0001], ["Ga", 0.6687, 0.834, 0.9989], ["Ga", 0.505, 0.9996, 0.9998], ["Ga", 0.666, 0.3328, 0.0009], ["Ga", 0.832, 0.6666, 0.999], ["Ga", 0.8343, 0.1685, 0.0027], ["N", 0.1643, 0.6661, 0.0124], ["N", 0.3364, 0.9978, 0.0128], ["N", 0.1695, 0.1678, 0.013], ["N", 0.3326, 0.4999, 0.0138], ["N", 0.502, 0.8326, 0.013], ["N", 0.4982, 0.3331, 0.0134], ["N", 0.6639, 0.6671, 0.0131], ["N", 0.8351, 0.9997, 0.0131], ["N", 0.6673, 0.1668, 0.0144], ["N", 0.8332, 0.4995, 0.013], ["N", 0.9999, 0.8328, 0.0134], ["N", 0.0022, 0.3342, 0.0142], ["Ga", 0.1659, 0.6669, 0.0535], ["Ga", 0.3337, 0.9994, 0.0535], ["Ga", 0.1673, 0.167, 0.0537], ["Ga", 0.3335, 0.4998, 0.054], ["Ga", 0.5009, 0.8336, 0.0537], ["Ga", 0.4994, 0.3333, 0.0538], ["Ga", 0.6663, 0.6669, 0.0535], ["Ga", 0.8336, 0.9992, 0.0539], ["Ga", 0.6662, 0.1666, 0.0544], ["Ga", 0.8334, 0.5003, 0.0536], ["Ga", 0.9999, 0.833, 0.0536], ["Ga", 0.0008, 0.334, 0.0544], ["N", 0.0, 0.5, 0.0673], ["N", 0.1667, 0.8333, 0.0673], ["N", 0.0, 0.0, 0.0673], ["N", 0.1667, 0.3333, 0.0673], ["N", 0.3333, 0.6667, 0.0673], ["N", 0.3333, 0.1667, 0.0673], ["N", 0.5, 0.5, 0.0673], ["N", 0.6667, 0.8333, 0.0673], ["N", 0.5, 0.0, 0.0673], ["N", 0.6667, 0.3333, 0.0673], ["N", 0.8333, 0.6667, 0.0673], ["N", 0.8333, 0.1667, 0.0673], ["Ga", 0.0, 0.5, 0.108], ["Ga", 0.1667, 0.8333, 0.108], ["Ga", 0.0, 0.0, 0.108], ["Ga", 0.1667, 0.3333, 0.108], ["Ga", 0.3333, 0.6667, 0.108], ["Ga", 0.3333, 0.1667, 0.108], ["Ga", 0.5, 0.5, 0.108], ["Ga", 0.6667, 0.8333, 0.108], ["Ga", 0.5, 0.0, 0.108], ["Ga", 0.6667, 0.3333, 0.108], ["Ga", 0.8333, 0.6667, 0.108], ["Ga", 0.8333, 0.1667, 0.108], ["N", 0.1667, 0.6667, 0.1213], ["N", 0.3333, 1.0, 0.1213], ["N", 0.1667, 0.1667, 0.1213], ["N", 0.3333, 0.5, 0.1213], ["N", 0.5, 0.8333, 0.1213], ["N", 0.5, 0.3333, 0.1213], ["N", 0.6667, 0.6667, 0.1213], ["N", 0.8333, 1.0, 0.1213], ["N", 0.6667, 0.1667, 0.1213], ["N", 0.8333, 0.5, 0.1213], ["N", 0.0, 0.8333, 0.1213], ["N", 1.0, 0.3333, 0.1213], ["Ga", 0.1667, 0.6667, 0.162], ["Ga", 0.3333, 1.0, 0.162], ["Ga", 0.1667, 0.1667, 0.162], ["Ga", 0.3333, 0.5, 0.162], ["Ga", 0.5, 0.8333, 0.162], ["Ga", 0.5, 0.3333, 0.162], ["Ga", 0.6667, 0.6667, 0.162], ["Ga", 0.8333, 1.0, 0.162], ["Ga", 0.6667, 0.1667, 0.162], ["Ga", 0.8333, 0.5, 0.162], ["Ga", 0.0, 0.8333, 0.162], ["Ga", 1.0, 0.3333, 0.162], ["N", 0.0, 0.5, 0.1753], ["N", 0.1667, 0.8333, 0.1753], ["N", 0.0, 0.0, 0.1753], ["N", 0.1667, 0.3333, 0.1753], ["N", 0.3333, 0.6667, 0.1753], ["N", 0.3333, 0.1667, 0.1753], ["N", 0.5, 0.5, 0.1753], ["N", 0.6667, 0.8333, 0.1753], ["N", 0.5, 0.0, 0.1753], ["N", 0.6667, 0.3333, 0.1753], ["N", 0.8333, 0.6667, 0.1753], ["N", 0.8333, 0.1667, 0.1753], ["Ga", 0.0, 0.5, 0.216], ["Ga", 0.1667, 0.8333, 0.216], ["Ga", 0.0, 0.0, 0.216], ["Ga", 0.1667, 0.3333, 0.216], ["Ga", 0.3333, 0.6667, 0.216], ["Ga", 0.3333, 0.1667, 0.216], ["Ga", 0.5, 0.5, 0.216], ["Ga", 0.6667, 0.8333, 0.216], ["Ga", 0.5, 0.0, 0.216], ["Ga", 0.6667, 0.3333, 0.216], ["Ga", 0.8333, 0.6667, 0.216], ["Ga", 0.8333, 0.1667, 0.216], ["N", 0.1667, 0.6667, 0.2293], ["N", 0.3333, 1.0, 0.2293], ["N", 0.1667, 0.1667, 0.2293], ["N", 0.3333, 0.5, 0.2293], ["N", 0.5, 0.8333, 0.2293], ["N", 0.5, 0.3333, 0.2293], ["N", 0.6667, 0.6667, 0.2293], ["N", 0.8333, 1.0, 0.2293], ["N", 0.6667, 0.1667, 0.2293], ["N", 0.8333, 0.5, 0.2293], ["N", 0.0, 0.8333, 0.2293], ["N", 1.0, 0.3333, 0.2293], ["H", 0.3333, 1.0, 0.2505], ["H", 0.1667, 0.1667, 0.2505], ["H", 0.3333, 0.5, 0.2505], ["H", 0.5, 0.8333, 0.2505], ["H", 0.6667, 0.6667, 0.2505], ["H", 0.6667, 0.1667, 0.2505], ["H", 0.8333, 0.5, 0.2505], ["H", 0.0, 0.8333, 0.2505], ["H", 1.0, 0.3333, 0.2505], ["O", 0.5104, 0.2738, 0.9106], ["O", 0.1667, 0.3511, 0.9614], ["Nb", 0.2824, 0.2476, 0.6974], ["O", 0.7694, 0.1552, 0.8631], ["Pr", 0.5359, 0.2405, 0.8185], ["O", 0.3496, 0.9629, 0.7302], ["O", 0.5446, 0.0129, 0.9616], ["O", 0.7954, 0.7464, 0.8066], ["O", 0.976, 0.3035, 0.7242], ["O", 0.1835, 0.4472, 0.9152], ["O", 0.6889, 0.4445, 0.8453], ["Nb", 0.3216, 0.074, 0.8835], ["O", 0.9317, 0.0026, 0.857], ["O", 0.4777, 0.6379, 0.9142], ["Pr", 0.7178, 0.3336, 0.8852], ["O", 0.3131, 0.6636, 0.6217], ["O", 0.1421, 0.8535, 0.6195], ["O", 0.2062, 0.1156, 0.9086], ["O", 0.4427, 0.261, 0.7216], ["Nb", 0.3354, 0.1158, 0.7451], ["O", 0.4919, 0.1422, 0.8628], ["O", 0.5188, 0.929, 0.6861], ["Nb", 0.9307, 0.3242, 0.8082], ["O", 0.3311, 0.4051, 0.7652], ["O", 0.831, 0.5802, 0.8997], ["O", 0.9944, 0.9999, 0.624], ["Nb", 0.8437, 0.022, 0.6387], ["O", 0.38, 0.1483, 0.7817], ["O", 0.0599, 0.2583, 0.8699], ["Nb", 0.7112, 0.0269, 0.9387], ["O", 0.2894, 0.5553, 0.8644], ["Nb", 0.4852, 0.9069, 0.7291], ["Pr", 0.2005, 0.4911, 0.7421], ["Nb", 0.4501, 0.9954, 0.6589], ["O", 0.9951, 0.4281, 0.8424], ["O", 0.8074, 0.6631, 0.9627], ["Nb", 0.6937, 0.6139, 0.8352], ["O", 0.0752, 0.027, 0.8115], ["Pr", 0.504, 0.7536, 0.8701], ["O", 0.3541, 0.6322, 0.7864], ["Nb", 0.5017, 0.8153, 0.8024], ["O", 0.9877, 0.4601, 0.9616], ["Nb", 0.8725, 0.0968, 0.8806], ["O", 0.8437, 0.1789, 0.964], ["O", 0.6945, 0.9262, 0.8092], ["Nb", 0.1634, 0.5091, 0.638], ["O", 0.2218, 0.348, 0.8202], ["O", 0.437, 0.3639, 0.6724], ["O", 0.8476, 0.0718, 0.6759], ["O", 0.8476, 0.1662, 0.62], ["Nb", 0.8257, 0.1964, 0.7036], ["Nb", 0.3774, 0.4787, 0.7998], ["O", 0.3373, 0.1614, 0.6206], ["O", 0.6611, 0.6733, 0.8689], ["Nb", 0.1154, 0.1639, 0.8382], ["O", 0.9394, 0.3743, 0.9048], ["O", 0.2747, 0.1811, 0.8534], ["O", 0.4944, 0.984, 0.622], ["O", 0.7963, 0.3185, 0.6841], ["O", 0.5333, 0.4546, 0.8088], ["O", 0.0987, 0.6312, 0.8828], ["Nb", 0.1115, 0.9289, 0.6515], ["O", 0.3338, 0.6581, 0.9625], ["O", 0.4826, 0.4625, 0.6198], ["O", 0.7064, 0.9286, 0.9027], ["O", 0.2353, 0.3757, 0.704], ["O", 0.5127, 0.1777, 0.665], ["Nb", 0.1103, 0.468, 0.8755], ["O", 0.9749, 0.7857, 0.6695], ["O", 0.346, 0.9954, 0.918], ["O", 0.2623, 0.9182, 0.6689], ["O", 0.9907, 0.8468, 0.9127], ["Nb", 0.501, 0.1617, 0.94], ["O", 0.434, 0.8572, 0.8323], ["O", 0.333, 0.135, 0.9613], ["O", 0.0318, 0.0157, 0.962], ["Nb", 0.8755, 0.9458, 0.7991], ["O", 0.4699, 0.4919, 0.9616], ["Nb", 0.9938, 0.7253, 0.8821], ["O", 0.525, 0.663, 0.824], ["O", 0.6601, 0.3485, 0.6232], ["O", 0.6871, 0.8683, 0.96], ["O", 0.83, 0.6422, 0.622], ["O", 0.6775, 0.0722, 0.7272], ["Pr", 0.8791, 0.5367, 0.6552], ["O", 0.1568, 0.3477, 0.6232], ["O", 0.6271, 0.2983, 0.9639], ["O", 0.5014, 0.9115, 0.7692], ["Nb", 0.4837, 0.3153, 0.6385], ["O", 0.0405, 0.429, 0.7799], ["O", 0.3916, 0.719, 0.7267], ["Pr", 0.7321, 0.7008, 0.9248], ["O", 0.1045, 0.5321, 0.6714], ["O", 0.651, 0.1381, 0.9184], ["Nb", 0.3491, 0.531, 0.9411], ["O", 0.75, 0.2783, 0.8025], ["O", 0.16, 0.8489, 0.9609], ["Nb", 0.1409, 0.9787, 0.9386], ["O", 0.9451, 0.1618, 0.8117], ["O", 0.0082, 0.5014, 0.6193], ["O", 0.8799, 0.9544, 0.7637], ["O", 0.1831, 0.9047, 0.871], ["O", 0.913, 0.1371, 0.9211], ["O", 0.1679, 0.11, 0.6709], ["Nb", 0.0052, 0.3368, 0.9389], ["O", 0.6929, 0.8685, 0.6233], ["O", 0.181, 0.1118, 0.7295], ["O", 0.9029, 0.7048, 0.8498]]}, "definitions": "The barrier for holes is the channel's valence edge less the insulator's, and that for electrons is the insulator's conduction edge less the channel's. By our own rule, the glass's valence edge passes over one filled level for every 20 anions, which in oxides usually puts it 0.2 to 0.7 eV under the highest, and with nitrogen can put it further. Its conduction edge passes over up to as many empty levels that are spread over fewer than ten atoms.", "run_times": ["r²SCAN and HSE06 on the channel's crystal in our DFT code (4 atoms): 11 s on 16 vCPUs (Intel Xeon).", "melt, quench and vibrations of the glass with PET-MAD, 6 runs (99 atoms): 1,086 to 1,488 s each on 4 vCPUs (Intel Xeon).", "r²SCAN relaxation of the glass in our DFT code, 6 runs (99 atoms): 230 to 837 s each on 16 vCPUs (AMD EPYC).", "levels of the glass in our DFT code, once with HSE06 and twice with dielectric-dependent PBE0, 6 runs (99 atoms): 269 to 828 s each on 16 vCPUs (AMD EPYC, Intel Xeon).", "melt and quench of the insulator on the channel with PET-MAD, 10 runs (276 atoms): 1,212 to 19,611 s each on 16 vCPUs (AMD EPYC).", "r²SCAN relaxation of the stack in our DFT code, 10 runs (366 atoms): 498 to 903 s each on 16 vCPUs (AMD EPYC, Intel Xeon)."]}